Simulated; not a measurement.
{"formula": "CsHg2PuCl8", "space_group": "P-1", "property": "magnetic ground state among collinear orders", "method": {"name": "r²SCAN+rVV10", "program": "dft", "known_error": "On compounds of Ce, Yb and the actinides in our tests, it told rightly whether a magnet has a net moment or is an antiferromagnet in 29 of 41, and gave moments to 30 of 43 that have no magnetic order."}, "notes": ["The moments are spins alone, and a site's is that within a sphere whose radius is about 0.4 of its atom's shortest bond.", "The values with spin–orbit coupling rest on a further run, with no atom moved and the spins started along c. All the others leave it out. A small change in an actinide's spin doesn't show that the coupling matters little.", "A partly filled 5f shell has several states in r²SCAN, and a calculation can end in one that is up to 0.1 eV per atom above the lowest, with another gap and another ranking of the magnetic orders.", "The moments on plutonium are the spins alone, without the orbital moment, which opposes the spin and is usually as large or larger. The real moments on plutonium, and their order, may be quite different, or they may vanish. With five 5f electrons plutonium's real moment is about 1 μB at most, and with six it is zero, so a larger spin here doesn't mean a larger real moment.", "r²SCAN puts the filled 5f levels of plutonium too high and the empty ones too low, so the real gap may be much wider than r²SCAN's, as it was by 1.5 to 2 eV in our tests of three dioxides.", "The ground state's two gaps alone don't show whether spin–orbit coupling has inverted the bands.", "With spin–orbit coupling a gap in r²SCAN+rVV10 is usually too narrow, unless the bands are inverted, so it needn't be nearer the real one than the gap without."], "caution": "Some of these results are doubtful; see the notes after them.", "values": {"magnetic_order": "ferromagnetic", "kind_of_order_is_decided_in_this_method": false, "net_moment_μB_per_formula_unit": 5.0, "magnetisation_T": 0.16, "site_moments_μB": {"Pu": 4.67}, "with_spin_orbit": {"sizes_of_spin_moments_μB": {"Pu": 4.49}, "net_spin_moment_μB_per_formula_unit": 4.85}, "without_it_on_the_same_k_points": {"sizes_of_spin_moments_μB": {"Pu": 4.67}, "net_spin_moment_μB_per_formula_unit": 5.0}, "list_of_orders": [{"order": "spins opposed in all of the Pu–Pu pairs at 6.33 Å, none at 6.90 Å and all at 9.06 Å", "energy_meV_per_magnetic_atom": -0.4}, {"order": "spins opposed in all of the Pu–Pu pairs at 6.33 Å, none at 6.90 Å and none at 9.06 Å", "energy_meV_per_magnetic_atom": -0.2}, {"order": "spins opposed in none of the Pu–Pu pairs at 6.33 Å, none at 6.90 Å and all at 9.06 Å", "energy_meV_per_magnetic_atom": -0.2}, {"order": "parallel spins", "energy_meV_per_magnetic_atom": 0}]}, "structure": {"cell": {"a": 6.334, "b": 6.897, "c": 9.064, "alpha": 109.08, "beta": 97.4, "gamma": 96.75}, "sites": [["Cs", "1a", 0, 0, 0], ["Hg", "2i", 0.4671, 0.3023, 0.7761], ["Pu", "1g", 0, 0.5, 0.5], ["Cl", "2i", 0.0935, 0.5657, 0.2329], ["Cl", "2i", 0.2177, 0.8788, 0.6693], ["Cl", "2i", 0.3436, 0.281, 0.5103], ["Cl", "2i", 0.46, 0.7327, 0.9711]], "relaxed_in": "r²SCAN+rVV10", "starting_structure": "a calculated one from the Alexandria database"}, "ground_state": {"method": "r²SCAN+rVV10", "program": "dft", "energy_above_hull_meV_per_atom": 86}, "notes_on_the_results": {"notes": ["By their coarse meshes of k-points, the list's energies can be several meV off.", "The lowest orders that were compared lie within 1 meV per magnetic atom of each other, so in this method the crystal would order only below about 10 K, if at all, unless other pairs of spins couple more strongly.", "The magnetic order is undecided, since the lowest states are too close to rank with confidence. One of them has opposed spins and no net moment, and the values are for another.", "This is the lowest state found from 13 collinear starts. The list's distances and energies, per Pu, are from rougher runs with fewer k-points, on the structure relaxed from parallel spins. With the full k-points, and relaxed only where that promised a gain, the best other state lies 0.2 meV per Pu higher. In the rougher runs, an opposed order at −0.4 meV per Pu has a gap in r²SCAN+rVV10 that is 0.07 eV wider than parallel spins'. The list leaves out further states, from +0.1 up."]}}